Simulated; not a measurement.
{"formula": "DyBi2O4I", "space_group": "P4/mmm", "property": "point defect", "of": {"defect": "Zr on Dy's site"}, "method": {"name": "HSE06 supercell at one k-point, with the atoms held where r²SCAN left them after a search in PBEsol, and corrected for its size", "program": "VASP 6.6.1, with our DFT code for the band gap and the permittivities, and pydefect 0.10.1 for the correction"}, "notes": ["Charges from +1 to −1 were calculated, in a supercell of 64 atoms whose images lie 11.1 Å apart. There, at one mean-value k-point, away from Γ, VASP relaxed seven defect structures with PBEsol, and then, with r²SCAN, the best at each charge that the defect held. A relaxation stops, often at its first step in the second functional, once it is predicted to gain under 4 meV more in the first or 8 meV in the second, and that gain is counted. One that runs out of steps may have up to 50 meV left. The size correction (after Kumagai and Oba) uses a static permittivity of 18 to 29 by axis.", "Only the nearest neighbours are listed, so longer bonds may be left out.", "A shallow level's depth isn't the hybrid's own, since the model takes its mass and permittivity from the study in r²SCAN.", "The remaining notes are on the crystal's structure and ground state.", "Dy is calculated as trivalent, with its 4f electrons held in the core, so their moment and levels are left out. Its PAW file is pslibrary's, regenerated with an added f projector that was set by agreement with VASP.", "The gap in r²SCAN is typically 20 to 30% too narrow, by our tests.", "With spin–orbit coupling a gap in r²SCAN is usually too narrow, so it needn't be nearer the real one than the gap without.", "The ground state's values with spin–orbit coupling are our DFT code's without it, plus the changes that VASP finds in r²SCAN, since our DFT code can't add it with our PAW files that hold 4f electrons in the core."], "caution": "Some of these results are doubtful; see the notes after them.", "values": {"host_band_gap_eV": 2.17, "stable_charges": [1, 0], "transition_levels": [{"charges": "+1/0", "above_valence_band_eV": 2.17, "below_conduction_band_eV": 0.0, "kind": "shallow donor"}]}, "structure": {"cell": {"a": 3.907, "c": 9.677}, "sites": [["Dy", "1a", 0, 0, 0], ["Bi", "2h", 0.5, 0.5, 0.2543], ["O", "4i", 0, 0.5, 0.1414], ["I", "1b", 0, 0, 0.5]], "relaxed_in": "r²SCAN", "starting_structure": "a measured one from the Crystallography Open Database"}, "ground_state": {"method": "r²SCAN", "program": "our DFT code", "energy_above_hull_meV_per_atom": 0, "magnetic_order_without_4f_moments": "none"}, "notes_on_the_results": {"notes": ["VASP then ran HSE06 on two of the defect's structures and on the perfect cell, with the atoms held. Those are the states that were stable in r²SCAN or might become so, with any other spin that lay lowest in PBEsol but that neither of the two could hold, and the hybrid hasn't tested any other charge. The valence-band top is the perfect cell's highest level, moved by r²SCAN's step from its k-point to the true top, and the gap of 2.2 eV is HSE06's by our DFT code. These values leave out spin–orbit coupling, which narrows the ground state's gap by 0.36 eV. The 4f electrons of Dy are held in the core, so any band edge, level or trapping that they would bring is left out.", "As the Fermi level rises through the gap, the defect's charge goes from +1 to 0. (+1/0) is shallow: no deeper state of its electron was found, and a hydrogen-like model with a calculated band mass of 0.24 free-electron masses binds it by under 0.01 eV. No negative state was found to be stable in the gap.", "Counting from the valence-band top, the study from r²SCAN's energies, in the same gap, has (+1/0) shallow, under 0.01 eV from the conduction-band bottom by a hydrogen-like model.", "At a charge of +1, it has 8 O at 2.27 Å, where Dy had 8 O at 2.39 Å.", "In HSE06 some of the charge is in a band at a charge of 0, so that state is left out.", "Where Zr has a partly filled d or f shell, its levels are less sure, since its structures and spins come from semilocal functionals, and a hybrid too can misplace such a shell. At a charge of −1 the extra electrons spread widely from each of the search's usual starting structures that settled in PBEsol, whose conduction band lies too low. So two distorted starting structures were relaxed again at a k-point where that band lies 0.63 eV higher. None gave a settled structure with those electrons localised in the gap. A DX centre isn't ruled out.", "These further numbers aren't settled. A state at a charge of 0 isn't counted, since some of the charge is in a band. If it is counted, then by HSE06's own states, at +1 and 0, (+1/0) lies 0.54 eV inside the conduction band. The energy of so spread an electron depends on the cell. At its one k-point, the perfect crystal's lowest empty level lies 0.72 eV above the conduction-band bottom, and the electron gains up to 0.11 eV by exchange with itself.", "The remaining notes are on the crystal's structure and ground state.", "The ground state's band edges weren't searched for again with spin–orbit coupling, so its gap with that may be too wide."], "on_the_method": {"known_error": "Twenty donors' levels were 0.13 eV from measured ones on average, but the eight deeper than 0.1 eV were 0.3 off and the worst 1.2."}}, "run_times": {"this_property": ["Our DFT code, r²SCAN single point, 2 runs (8 atoms): 6 s (64 k-points) and 8 s (256 k-points) on 4 vCPUs (AMD EPYC).", "Our DFT code, HSE06 single point with band energies (8 atoms, 64 k-points, bands at 1 k-point): 21 s on 16 vCPUs (AMD EPYC).", "Our DFT code, r²SCAN single point with band energies (8 atoms, 128 k-points, bands at 4 k-points): 7 s on 4 vCPUs (AMD EPYC).", "Our DFT code, r²SCAN DFPT Γ-point phonons, permittivity and Born charges with their ground state (8 atoms, 100 k-points, 400-point k-mesh for the field's response in a reduced basis, 864-point k-mesh for the sum of the electric susceptibility): 1.9 min on 16 vCPUs (AMD EPYC).", "pydefect, finite-size charge corrections, 8 runs: 2 to 3 s each on 4 vCPUs, summing to 19 s.", "Its runs, timed or not, include those on the perfect crystal, and the semilocal search for the defect's structures."]}}